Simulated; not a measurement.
{"material": "amorphous Fe₄₉Co₂₇B₁₄Al₁₀", "nominal_atomic_percent": {"Al": 10.0, "B": 14.0, "Co": 27.0, "Fe": 49.0}, "how_its_cells_were_made": "The learned potential PET-OMat-S 1.0 cooled 4 melts of about 100 atoms (starting temperature 2700 to 3000 K) at 73 to 82 K/ps, with its pressure corrected to DFT's, to 45% of their starting temperature, and then to 300 K in a few ps. VASP, in r²SCAN at one k-point, with collinear spin from a ferromagnetic start, then relaxed each glass's atoms and volume at 0 K. So fast a quench leaves more disorder than a real glass has, and the composition may really crystallise or unmix.", "cell": "Number 2 of 4. One cell's values scatter about the glass's.", "atoms_in_the_cell": {"Al": 10, "B": 14, "Co": 28, "Fe": 50}, "structure": {"method": "A learned potential's quench, relaxed in r²SCAN by VASP.", "cubic_cell_side_angstrom": 10.381, "positions_angstrom": {"Al": [[8.3, 8.48, 4.5], [7.48, 7.11, 9.97], [2.33, 7.59, 4.19], [6.42, 5.7, 3.36], [4.11, 4.27, 2.49], [4.71, 0.4, 4.7], [4.21, 0.52, 9.48], [1.6, 5.89, 2.28], [6.79, 3.44, 1.35], [8.45, 0.28, 6.5]], "B": [[8.92, 1.41, 2.92], [2.24, 7.25, 8.29], [7.0, 9.46, 1.66], [3.88, 9.37, 0.84], [9.7, 7.59, 9.18], [3.83, 7.64, 7.55], [4.95, 3.84, 6.2], [1.07, 5.19, 6.57], [1.85, 2.2, 7.33], [2.3, 4.3, 10.32], [9.35, 3.67, 7.78], [2.62, 0.62, 6.77], [1.23, 0.8, 4.26], [0.43, 9.31, 1.17]], "Co": [[0.5, 1.08, 2.16], [0.26, 4.61, 0.58], [3.13, 5.4, 8.67], [4.62, 4.1, 10.37], [4.19, 1.89, 7.04], [0.58, 0.69, 6.26], [5.38, 3.94, 8.1], [5.87, 5.82, 1.12], [2.37, 2.04, 5.31], [3.72, 2.24, 0.94], [8.57, 6.07, 4.2], [3.72, 9.3, 2.91], [10.04, 9.59, 8.05], [6.18, 0.56, 7.72], [10.14, 0.62, 10.33], [7.77, 7.55, 2.1], [2.53, 6.5, 6.35], [0.54, 3.35, 6.25], [1.2, 2.44, 10.31], [4.31, 3.01, 4.61], [9.45, 2.86, 1.66], [7.51, 2.8, 7.78], [4.19, 6.83, 2.83], [4.19, 9.78, 7.28], [2.55, 9.91, 5.08], [6.68, 6.93, 5.61], [10.09, 1.84, 8.1], [8.4, 5.25, 1.34]], "Fe": [[1.32, 6.36, 9.9], [3.52, 6.1, 0.67], [10.25, 7.72, 3.17], [2.95, 1.39, 3.06], [7.15, 5.79, 7.66], [2.25, 8.09, 1.4], [5.18, 6.44, 9.29], [4.87, 5.93, 6.89], [1.79, 0.55, 8.69], [0.35, 6.97, 7.52], [8.79, 9.12, 10.3], [4.28, 5.47, 4.74], [0.23, 2.56, 4.0], [5.95, 8.61, 3.44], [9.88, 7.12, 0.89], [2.01, 8.94, 7.16], [8.16, 0.7, 8.99], [6.11, 2.1, 9.73], [1.29, 9.55, 3.07], [6.38, 9.62, 9.86], [2.31, 0.24, 0.78], [6.45, 9.4, 5.85], [0.45, 6.17, 4.91], [7.24, 0.42, 3.75], [0.23, 8.59, 5.62], [5.25, 0.35, 1.68], [2.07, 4.35, 4.38], [2.94, 4.04, 6.71], [8.41, 7.92, 7.48], [6.99, 4.64, 9.7], [5.92, 8.17, 7.84], [6.79, 4.46, 5.54], [1.7, 3.3, 2.04], [8.88, 3.08, 9.85], [1.06, 8.74, 9.63], [10.02, 4.68, 3.09], [9.05, 9.67, 2.22], [6.38, 2.01, 5.76], [0.92, 4.13, 8.51], [5.7, 2.18, 3.09], [3.52, 8.39, 9.49], [4.39, 8.13, 5.49], [8.8, 2.68, 5.74], [5.38, 8.09, 1.09], [9.28, 5.48, 9.07], [3.18, 2.86, 8.95], [7.95, 3.33, 3.56], [9.15, 5.23, 6.44], [7.74, 1.04, 1.1], [9.68, 0.15, 4.32]]}}, "density": {"method": "The volume that VASP's r²SCAN gave after the learned potential's quench.", "known_error": "Against 31 measured amorphous metals it was 3% high on average, and its root-mean-square error in a change was 9%.", "g_per_cm3": 7.22}}